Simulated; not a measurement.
{"formula": "Ta3Nb2B6", "space_group": "Cmmm", "property": "Bader charges", "method": {"name": "r²SCAN, with Bader's analysis of the density", "program": "our DFT code", "known_error": "In our tests on over 100 crystals, our DFT code's and VASP's mean charges of an element differed by 0.01 e in the median, and by about 0.3 e at most, in perchlorates, where our DFT code's match a calculation with all the electrons."}, "notes": ["Sites are numbered by element in the order of the structure's list, and are given only where an element's atoms differ by 0.05 e or more.", "A Bader charge is not an oxidation state: in a salt it's usually smaller, and in an alloy it also counts how the atoms share the space.", "Our own script averages the atoms' charges, and gives any maximum of the density on a bond between two like atoms of a non-metal or metalloid to those atoms.", "Electrons between the atoms, as in an electride, count as an atom's unless the density has a maximum there.", "The values leave out spin–orbit coupling."], "values": {"mean_charges_e": {"Ta": 1.29, "Nb": 1.08, "B": -1.0}, "charges_of_unlike_sites_e": {"Ta1": 1.56, "Ta2": 1.15, "B1": -1.15, "B2": -1.0, "B3": -0.86}, "mean_basin_volumes_Å3": {"Ta": 12.5, "Nb": 12.6, "B": 9.2}}, "structure": {"cell": {"a": 3.147, "b": 22.725, "c": 3.292}, "sites": [["Ta", "2a", 0, 0, 0], ["Ta", "4j", 0, 0.1944, 0.5], ["Nb", "4i", 0, 0.3857, 0], ["B", "4i", 0, 0.2731, 0], ["B", "4j", 0, 0.0818, 0.5], ["B", "4j", 0, 0.4605, 0.5]], "relaxed_in": "r²SCAN", "starting_structure": "a calculated one from the Open Quantum Materials Database"}, "ground_state": {"method": "r²SCAN", "program": "our DFT code", "energy_above_hull_meV_per_atom": 11, "magnetic_order": "none"}, "run_times": {"this_property": ["Our DFT code, r²SCAN single point with Bader charges (11 atoms, 960 k-points): 16 s on 16 vCPUs (AMD EPYC)."]}}